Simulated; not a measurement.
{"formula": "Zr4CoCuP2", "space_group": "Pm", "property": "Bader charges", "method": {"name": "r²SCAN, with Bader's analysis of the density", "program": "our DFT code", "known_error": "In our tests on over 100 crystals, our DFT code's and VASP's mean charges of an element differed by 0.01 e in the median, and by about 0.3 e at most, in perchlorates, where our DFT code's match a calculation with all the electrons."}, "notes": ["Sites are numbered by element in the order of the structure's list, and are given only where an element's atoms differ by 0.05 e or more.", "A Bader charge is not an oxidation state: in a salt it's usually smaller, and in an alloy it also counts how the atoms share the space.", "Our own script averages the atoms' charges, and gives any maximum of the density on a bond between two like atoms of a non-metal or metalloid to those atoms.", "Electrons between the atoms, as in an electride, count as an atom's unless the density has a maximum there.", "The remaining notes are on the crystal's structure and ground state.", "r²SCAN puts the magnetic metals Cr, Fe and Co too low in energy beside many of their compounds, so one that has been made can seem unstable, most of all where that element is among its competing phases.", "A non-collinear magnetic order, of which none was calculated, may be lower.", "r²SCAN can give a metal moments that are too large, or that the real one lacks, and can choose the wrong order."], "values": {"mean_charges_e": {"Zr": 1.46, "Co": -1.34, "Cu": -1.17, "P": -1.68}, "charges_of_unlike_sites_e": {"P1": -1.62, "P2": -1.73}, "mean_basin_volumes_Å3": {"Zr": 14.8, "Co": 17.8, "Cu": 17.7, "P": 20.3}}, "structure": {"cell": {"a": 5.256, "b": 3.642, "c": 7.508, "beta": 109.84}, "sites": [["Zr", "1a", 0, 0, 0], ["Zr", "1a", 0.4937, 0, 0.4873], ["Zr", "1b", 0.0596, 0.5, 0.6303], ["Zr", "1b", 0.5681, 0.5, 0.1451], ["Co", "1a", 0.9216, 0, 0.3623], ["Cu", "1b", 0.6392, 0.5, 0.7786], ["P", "1a", 0.4215, 0, 0.8572], ["P", "1b", 0.1376, 0.5, 0.2777]], "relaxed_in": "r²SCAN", "starting_structure": "a calculated one from the Open Quantum Materials Database"}, "ground_state": {"method": "r²SCAN", "program": "our DFT code", "energy_above_hull_meV_per_atom": 8, "magnetic_order": "antiferromagnetic"}, "run_times": {"this_property": ["Our DFT code, r²SCAN single point with Bader charges (16 atoms, 384 k-points, spin-polarised): 2.0 min on 16 vCPUs (AMD EPYC)."]}}